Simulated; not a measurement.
{"formula": "MoRu7", "space_group": "P-6m2", "property": "phonon-limited electrical resistivity", "method": {"name": "Harmonic phonons and their coupling to the electrons by linear response in r²SCAN, without spin–orbit coupling, and then the Boltzmann equation, whose result our own script scales to the converged plasma energy", "program": "dft", "known_error": "In our tests it gave 0.35 to 1.6 times the measured resistivities of 37 compounds, and typically 0.85 times."}, "notes": ["The resistivity is the ordered model's. Scattering by disorder is left out, and can far outweigh the phonons', so the disordered alloy's may be many times higher.", "The mesh of phonons stands for a supercell 13 Å wide. The electrons' smearing of 0.4 eV, with which the phonons were calculated, can hide a weak charge-density wave.", "The resistivity that is given without an axis is the inverse of the conductivity's mean over directions, the mean free path is a mean too, and the plasma energy a root mean square.", "In our tests on 20 superconductors, λ in r²SCAN was typically 1.5 times the value inferred from experiment."], "caution": "Some of these results are doubtful; see the notes after them.", "structure": {"cell": {"a": 5.436, "c": 4.293}, "sites": [["Mo", "1a", 0, 0, 0], ["Ru", "1d", "1/3", "2/3", 0.5], ["Ru", "3j", 0.497, 0.503, 0], ["Ru", "3k", 0.8311, 0.1689, 0.5]], "relaxed_in": "r²SCAN", "starting_structure": "an ordered model of a disordered alloy, made by putting other elements into a structure from the Materials Project or the Crystallography Open Database and relaxing it with the learned potential PET-OMat"}, "values": {"resistivity_300K_microohm_cm": 13, "resistivity_by_axis_300K_microohm_cm": {"a": 14, "c": 11}, "resistivity_rise_300K_percent_per_K": 0.38, "resistivity_77K_microohm_cm": 1.4, "resistivity_of_8nm_wire_along_best_of_three_axes_300K_microohm_cm": 18, "current_weighted_mean_free_path_300K_nm": 7.6, "drude_lifetime_300K_fs": 9.8, "electronic_thermal_conductivity_by_wiedemann_franz_300K_W_per_m_K": 56, "plasma_energy_eV": 6.2, "plasma_energy_by_axis_eV": {"a": 5.9, "c": 6.7}, "root_mean_square_fermi_speed_1e6_m_per_s": 0.49, "states_of_both_spins_at_fermi_level_per_eV_per_atom": 0.84, "electron_phonon_coupling_lambda": 0.54, "transport_electron_phonon_coupling": 0.5, "phonon_energy_below_which_half_of_the_transport_coupling_lies_meV": 24, "phonon_energy_below_which_half_of_the_resistivity_at_77K_lies_meV": 22}, "ground_state": {"method": "r²SCAN", "program": "dft", "energy_above_hull_meV_per_atom": 0, "magnetic_order": "none"}, "notes_on_the_results": {"notes": ["The density of states is averaged over much less than 0.1 eV, and a mean over that range differs from it.", "In μΩ cm, the resistivity is 1207 times the transport coupling, λ_tr, over the square of the plasma energy in eV, times 0.93 for how fully 300 K excites the phonons, and times 0.89 for the rest: the current favours the states that scatter least, and the bands change within kT of the Fermi level. The rise with temperature and the value at 77 K are by Ziman's formula, which at 77 K lay 10 to 80% above the full Boltzmann equation in our tests.", "The wire is a square one along c, the best of three directions at right angles, whose walls scatter every electron diffusely. Wires in other directions may differ: in our two tests on cubic metals, they gave up to 7% more in NiAl, and about twice as much in ReO₃.", "The mean free path isn't scaled to the converged plasma energy, and its convergence with the mesh for the Fermi surface wasn't checked. With an eighth of the points on the mesh for the Fermi surface, the resistivity comes out 6% lower, and changes by up to 7% along single directions, and the wire's differs by 6%. That is usually mostly the coarser mesh's own error, and no error bar. The full mesh's density of states is within 3% of the converged one. The phonons' own mesh wasn't refined. The phonons were calculated directly at none of the wavevectors that would double the primitive cell, so an instability there could be missed."]}, "run_times": {"this_property": ["r²SCAN single point, 2 runs (8 atoms): 8 s (150 k-points) and 17 s (972 k-points) on 4 vCPUs (AMD EPYC).", "r²SCAN relaxation (8 atoms, 441 k-points, 5 steps): 19 s on 4 vCPUs (AMD EPYC).", "r²SCAN relaxation (8 atoms, 972 k-points, 5 steps): 10 s on 16 vCPUs (AMD EPYC).", "r²SCAN DFPT electron–phonon coupling with its ground state, Boltzmann resistivity and Eliashberg equations (8 atoms, 9×9×9 k-mesh, 3×3×3 q-mesh, 20×20×20 fine k- and q-mesh): 3.2 h on 60 vCPUs (Intel Xeon).", "Together these used 192 vCPU-hours."]}}